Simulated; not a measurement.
{"material": "amorphous SiO₂/largely crystalline HfO₂ with an oxide layer of 50% Yb and 50% Zr, at 3.6×10¹⁴ cations/cm²", "family": "thinner and thicker dipole layers between amorphous silica and largely crystalline hafnia", "design": {"dopant": "Zr", "codopant": "Yb", "share": 50, "cations": 4}, "added_cations_1e14_per_cm2": {"Yb": 1.81, "Zr": 1.81}, "method": "Learned potentials made this structure. NEP89 quenched the two films, and PET-MAD relaxed them, and then, with every mass set to 25 u, melted the middle of the stack at 5000 K, held it at 3200 K for 4.5 ps, cooled it to 1400 K in 9 ps and then to 100 K, and relaxed it. r²SCAN in VASP at 420 eV (PAW, Γ point, dipole correction) then relaxed it for up to 12 steps, towards 0.12 eV/Å. Atoms tagged 0 stayed where the potentials put them, and those tagged 2 moved as one body. A threshold shift is the vacuum step of a blank, which is the same stack with a layer of HfO₂, less this stack's. The learned potential is poor for open 4f shells, so it melted Lu in place of Yb, and only the DFT relaxation tells the two apart. There Yb is trivalent, with its 4f electrons held in the core, so their levels are left out of the gap. Our DFT code has no PAW file of Eu, Gd or Yb with 4f in the core, so VASP calculated these cells. The undoped ones are our DFT code's. The blank's layer has as many cations as this one. What HSE06 adds to the blank is taken from a blank with eight. No cell was tested for whether bonds still join the silica to the hafnia.", "check_against_measurements": "At this dose the method failed its check. With La, Al and Y, mean shifts from the blank were 0.165 V off, where predicting no shift gives 0.166, though the three came out in the measured order. From the stack with no layer, which wasn't the check's zero, they were 0.05 V off. The measured values were interpolated or scaled from other doses, and the other elements and quantities are unchecked at this one. No measured shift was compared for Yb. No measured shift was compared for Zr.", "limits": "There is no silicon channel, gate metal or fixed charge, and the layer was put at the interface by hand. The potentials have no explicit long-range electrostatics. PET-MAD's energies favour large dipoles more than r²SCAN's do, so it probably exaggerates differences between layers. The slab's free faces can set its gap. The melt's height is fixed by an assumed volume for each oxide, which the added thickness mostly repeats.", "note": "This is one small glass. Its step scatters from glass to glass by 0.6 to 1.2 V, depending on the layer, so only the mean of many is a prediction. A state's shares are of its weight inside VASP's PAW spheres, and another division would give other shares.", "zero_of_the_shifts": "The blank only adds HfO₂ to HfO₂, which should shift nothing, yet its vacuum step lies 0.21 ± 0.05 V from that of the stack with no layer, for an unknown cause. So the zero of these shifts is unsure by about that much, and those from the blank were mostly more negative than the measured ones. This layer's mean shift is negative from the blank and positive from the stack with no layer, so the calculation doesn't show which way it moves a threshold.", "threshold_shift_of_all_cells_V": {"mean": -0.121, "standard_error": 0.069, "cells": 128, "mean_from_the_stack_with_no_layer": 0.092}, "r2SCAN": {"vacuum_step_hafnia_less_silica_eV": -1.779, "slab_gap_eV": 4.492, "highest_filled_state_shares": {"O": 0.89, "Si": 0.0, "Hf": 0.1, "Yb": 0.0, "Zr": 0.01}, "lowest_empty_state_shares": {"O": 0.14, "Si": 0.0, "Hf": 0.86, "Yb": 0.0, "Zr": 0.0}, "threshold_shift_V": 0.107, "largest_force_left_eV_per_angstrom": 0.083, "dopants": {"Yb": {"effective_coordination_number": 4.92, "oxygen_bond_angstrom": 2.178, "share_of_its_oxygens_on_Si": 0.5, "share_of_its_oxygens_on_Hf": 0.8}, "Zr": {"effective_coordination_number": 4.53, "oxygen_bond_angstrom": 2.021, "share_of_its_oxygens_on_Si": 0.67, "share_of_its_oxygens_on_Hf": 0.33}}, "Si_O_Si_bridges": 42, "oxygens_on_one_Si": 12, "O_O_bonds": 0}, "structure_from_the_learned_potentials": {"cell_angstrom": [10.5, 10.5, 28.0], "elements": "O Si O O O O O O O O O O O Si Si Si O O Si Si O O O O Si Si O Si Si O Si O Si O O O O Si O Si Si O O O Si O O O O O Si O O O O O O O Si O Si O Si O O Si Si Si Si O O O Hf O O Hf Hf O O O O O O O O O O O O Hf O O O Hf O Hf O O O O O O Hf O Hf O O Hf Hf Hf O O Hf O O O Hf Hf O O O O Hf O Hf Hf O Hf O Hf O Hf O O Hf Hf O O O Hf O O O Hf O O O Yb O Yb O O Zr Zr O", "tags": "01100111000100001100110111110001100100111000001010010110000111100011001111121122222111212221111211212221112211212222112211212122112221122211121211111111111", "positions_angstrom": [[9.02, 7.674, 6.157], [8.926, 3.968, 15.158], [3.567, 8.034, 10.66], [6.569, 7.898, 8.766], [5.704, 0.952, 7.808], [4.818, 6.803, 12.614], [5.054, 2.358, 14.39], [6.874, 8.598, 12.835], [7.184, 9.766, 6.219], [5.627, 4.313, 5.59], [6.888, 3.154, 7.475], [0.813, 2.438, 11.594], [9.786, 10.264, 6.116], [10.114, 6.482, 6.495], [3.222, 9.884, 6.437], [6.782, 3.162, 5.847], [0.677, 5.644, 13.088], [1.132, 6.999, 10.75], [4.653, 4.762, 6.856], [9.652, 3.538, 6.131], [5.497, 5.826, 10.345], [1.664, 9.44, 9.721], [3.261, 10.345, 7.989], [5.962, 2.458, 9.839], [4.858, 2.558, 12.814], [2.142, 7.91, 9.814], [9.335, 9.521, 13.198], [1.763, 6.292, 12.066], [9.175, 4.836, 8.753], [6.327, 1.685, 5.356], [5.993, 0.391, 6.284], [8.44, 8.44, 10.746], [8.385, 8.428, 12.377], [0.166, 2.249, 5.99], [3.303, 5.57, 6.432], [9.525, 3.213, 13.854], [5.41, 5.811, 7.822], [2.508, 6.942, 6.849], [4.282, 9.362, 13.066], [6.736, 1.344, 10.777], [7.634, 9.021, 9.457], [2.224, 7.022, 8.441], [3.272, 8.268, 6.356], [9.987, 6.098, 8.087], [8.67, 9.215, 6.647], [1.891, 0.118, 5.815], [2.327, 7.626, 12.912], [4.352, 3.371, 7.693], [8.2, 1.896, 11.205], [10.084, 5.055, 5.684], [0.534, 0.724, 6.519], [9.65, 4.388, 10.239], [1.067, 7.062, 6.137], [1.805, 0.17, 12.376], [5.78, 1.412, 12.085], [8.748, 9.251, 8.269], [8.274, 3.358, 5.275], [9.363, 3.619, 7.714], [5.638, 2.512, 8.281], [6.9, 10.385, 10.034], [10.054, 6.489, 13.997], [5.242, 4.089, 12.327], [2.159, 1.552, 11.691], [4.597, 10.316, 5.716], [0.81, 0.624, 8.148], [6.348, 6.304, 9.022], [3.825, 8.067, 12.279], [4.671, 5.462, 11.693], [2.168, 0.381, 9.038], [7.698, 5.417, 9.017], [7.381, 3.666, 15.305], [2.673, 1.415, 10.123], [0.18, 7.638, 17.266], [7.538, 8.208, 15.351], [7.309, 8.846, 19.038], [2.012, 0.718, 22.292], [2.015, 9.999, 18.548], [5.243, 3.377, 17.003], [3.761, 7.117, 22.724], [3.761, 9.924, 22.665], [7.26, 9.926, 22.672], [7.263, 1.868, 22.723], [3.762, 4.675, 22.67], [5.154, 0.874, 16.898], [7.325, 3.971, 18.92], [2.022, 3.279, 17.034], [9.002, 4.722, 20.716], [4.403, 7.625, 15.304], [9.01, 7.443, 20.908], [9.011, 0.721, 22.295], [5.51, 9.97, 20.711], [9.109, 9.068, 17.086], [3.004, 5.332, 11.619], [5.496, 10.289, 18.639], [0.343, 8.658, 19.026], [2.012, 5.969, 22.297], [3.534, 5.815, 18.108], [5.914, 6.38, 17.624], [9.0, 9.97, 20.71], [2.065, 8.387, 17.089], [7.259, 4.677, 22.678], [5.51, 4.721, 20.715], [5.513, 0.72, 22.296], [0.12, 0.184, 15.18], [5.428, 4.65, 18.486], [3.804, 8.757, 19.0], [3.761, 1.865, 22.722], [0.262, 3.306, 21.196], [8.682, 10.016, 15.24], [1.995, 4.566, 18.561], [2.009, 4.717, 20.714], [0.232, 3.54, 19.123], [3.763, 8.555, 21.194], [2.012, 2.191, 20.905], [5.512, 7.442, 20.911], [2.009, 9.966, 20.709], [4.017, 7.574, 17.214], [9.175, 4.631, 18.45], [0.259, 9.925, 22.662], [0.262, 7.117, 22.722], [3.69, 0.793, 19.02], [8.492, 1.051, 16.599], [0.262, 8.554, 21.192], [9.586, 3.644, 16.649], [7.262, 3.311, 21.199], [8.797, 10.473, 18.63], [7.263, 7.119, 22.725], [3.762, 3.306, 21.196], [0.639, 5.853, 17.943], [6.412, 2.005, 15.774], [0.263, 1.866, 22.721], [9.01, 5.971, 22.3], [5.514, 2.193, 20.91], [3.303, 2.374, 12.451], [7.319, 7.751, 17.299], [5.513, 5.97, 22.3], [9.012, 2.194, 20.908], [0.26, 4.675, 22.668], [5.611, 8.941, 17.087], [3.633, 2.069, 17.475], [3.758, 3.456, 19.101], [2.011, 7.44, 20.907], [6.819, 0.216, 14.764], [7.261, 8.56, 21.196], [9.248, 5.542, 14.989], [0.18, 0.717, 18.502], [0.188, 7.629, 14.996], [0.351, 1.756, 16.662], [7.12, 0.936, 18.895], [0.99, 9.444, 13.742], [9.081, 7.025, 12.829], [8.804, 6.495, 17.798], [5.727, 8.916, 14.458], [9.579, 3.161, 11.793], [2.255, 0.67, 16.901]]}, "structure_after_r2SCAN": {"cell_angstrom": [10.5, 10.5, 28.0], "elements": "O Si O O O O O O O O O O O Si Si Si O O Si Si O O O O Si Si O Si Si O Si O Si O O O O Si O Si Si O O O Si O O O O O Si O O O O O O O Si O Si O Si O O Si Si Si Si O O O Hf O O Hf Hf O O O O O O O O O O O O Hf O O O Hf O Hf O O O O O O Hf O Hf O O Hf Hf Hf O O Hf O O O Hf Hf O O O O Hf O Hf Hf O Hf O Hf O Hf O O Hf Hf O O O Hf O O O Hf O O O Yb O Yb O O Zr Zr O", "tags": "01100111000100001100110111110001100100111000001010010110000111100011001111121122222111212221111211212221112211212222112211212122112221122211121211111111111", "positions_angstrom": [[9.02, 7.674, 6.157], [9.062, 3.894, 15.068], [3.626, 8.018, 10.634], [6.569, 7.898, 8.766], [5.704, 0.952, 7.808], [4.929, 6.779, 12.58], [5.218, 2.264, 14.378], [6.969, 8.538, 12.738], [7.184, 9.766, 6.219], [5.627, 4.313, 5.59], [6.888, 3.154, 7.475], [0.964, 2.488, 11.591], [9.786, 10.264, 6.116], [10.114, 6.482, 6.495], [3.222, 9.884, 6.437], [6.782, 3.162, 5.847], [0.786, 5.589, 13.066], [1.214, 6.981, 10.776], [4.653, 4.762, 6.856], [9.652, 3.538, 6.131], [5.536, 5.787, 10.338], [1.688, 9.437, 9.741], [3.261, 10.345, 7.989], [5.987, 2.445, 9.834], [5.016, 2.524, 12.814], [2.185, 7.906, 9.813], [9.466, 9.425, 13.084], [1.876, 6.238, 12.055], [9.175, 4.836, 8.753], [6.327, 1.685, 5.356], [5.993, 0.391, 6.284], [8.513, 8.379, 10.669], [8.482, 8.35, 12.287], [0.166, 2.249, 5.99], [3.303, 5.57, 6.432], [9.634, 3.15, 13.754], [5.41, 5.811, 7.822], [2.508, 6.942, 6.849], [4.399, 9.34, 13.022], [6.82, 1.329, 10.722], [7.65, 8.998, 9.442], [2.224, 7.022, 8.441], [3.272, 8.268, 6.356], [9.987, 6.098, 8.087], [8.67, 9.215, 6.647], [1.891, 0.118, 5.815], [2.457, 7.571, 12.898], [4.352, 3.371, 7.693], [8.314, 1.874, 11.06], [10.084, 5.055, 5.684], [0.534, 0.724, 6.519], [9.71, 4.416, 10.223], [1.067, 7.062, 6.137], [1.946, 0.192, 12.343], [5.943, 1.399, 12.078], [8.748, 9.251, 8.269], [8.274, 3.358, 5.275], [9.363, 3.619, 7.714], [5.638, 2.512, 8.281], [6.931, 10.359, 10.015], [10.125, 6.426, 13.909], [5.388, 4.074, 12.371], [2.294, 1.579, 11.666], [4.597, 10.316, 5.716], [0.81, 0.624, 8.148], [6.348, 6.304, 9.022], [3.942, 8.039, 12.244], [4.772, 5.414, 11.706], [2.168, 0.381, 9.038], [7.698, 5.417, 9.017], [7.53, 3.574, 15.263], [2.732, 1.425, 10.083], [0.354, 7.487, 17.128], [7.712, 8.118, 15.2], [7.51, 8.682, 18.856], [2.218, 0.545, 22.086], [2.206, 9.842, 18.354], [5.452, 3.198, 16.894], [3.967, 6.944, 22.518], [3.967, 9.751, 22.459], [7.466, 9.753, 22.467], [7.469, 1.694, 22.517], [3.968, 4.502, 22.464], [5.349, 0.704, 16.732], [7.528, 3.848, 18.728], [2.229, 3.126, 16.857], [9.208, 4.548, 20.51], [4.524, 7.554, 15.164], [9.216, 7.27, 20.703], [9.217, 0.548, 22.089], [5.716, 9.796, 20.505], [9.291, 8.93, 16.939], [3.11, 5.275, 11.626], [5.685, 10.128, 18.458], [0.528, 8.495, 18.862], [2.218, 5.796, 22.091], [3.73, 5.629, 17.889], [6.095, 6.239, 17.447], [9.206, 9.797, 20.505], [2.241, 8.221, 16.948], [7.465, 4.504, 22.472], [5.716, 4.548, 20.51], [5.719, 0.547, 22.09], [0.283, 0.096, 15.048], [5.615, 4.51, 18.312], [4.014, 8.588, 18.82], [3.967, 1.692, 22.517], [0.468, 3.133, 20.991], [8.871, 9.909, 15.121], [2.19, 4.406, 18.369], [2.215, 4.544, 20.508], [0.432, 3.373, 18.927], [3.969, 8.382, 20.988], [2.218, 2.017, 20.699], [5.718, 7.269, 20.705], [2.215, 9.793, 20.504], [4.208, 7.412, 17.064], [9.383, 4.507, 18.303], [0.465, 9.752, 22.456], [0.468, 6.944, 22.517], [3.879, 0.625, 18.83], [8.709, 0.942, 16.491], [0.468, 8.381, 20.987], [9.801, 3.547, 16.502], [7.468, 3.138, 20.994], [8.996, 10.319, 18.465], [7.469, 6.946, 22.519], [3.968, 3.133, 20.99], [0.824, 5.711, 17.815], [6.634, 1.868, 15.696], [0.469, 1.693, 22.516], [9.216, 5.798, 22.094], [5.72, 2.02, 20.705], [3.464, 2.366, 12.418], [7.507, 7.599, 17.123], [5.719, 5.797, 22.095], [9.218, 2.021, 20.703], [0.466, 4.502, 22.462], [5.809, 8.79, 16.907], [3.83, 1.908, 17.294], [3.943, 3.296, 18.915], [2.218, 7.267, 20.701], [7.046, 0.141, 14.638], [7.467, 8.386, 20.991], [9.317, 5.479, 14.897], [0.392, 0.531, 18.334], [0.265, 7.575, 14.893], [0.549, 1.642, 16.526], [7.304, 0.763, 18.726], [1.134, 9.375, 13.609], [9.154, 6.93, 12.731], [8.993, 6.354, 17.629], [5.872, 8.868, 14.39], [9.681, 3.125, 11.71], [2.449, 0.514, 16.725]]}, "run_times": ["melt and quench of 2 cells with the learned potential PET-MAD, 64 runs (155 atoms): 2,494 to 3,785 s each on 4 vCPUs (AMD EPYC, Intel Xeon).", "r²SCAN relaxation in VASP, 128 runs (155 atoms): 905 to 5,719 s each on 16 vCPUs (AMD EPYC, Intel Xeon).", "HSE06 single point in VASP, 4 runs (155 atoms): 1,157 to 1,692 s each on 16 vCPUs (AMD EPYC, Intel Xeon)."]}